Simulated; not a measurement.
{"formula": "AgGaSe2", "space_group": "Pmn2_1", "property": "band gap", "method": {"name": "HSE06, without phonons or spin–orbit coupling, but for the values that name the coupling", "program": "dft", "known_error": "In our tests on 80 compounds of Cu or Ag, HSE06 missed the measured gap by 0.35 eV on average, and was usually too narrow."}, "notes": ["The change that spin–orbit coupling makes to the gap is from HSE06 made self-consistent with it.", "Coordinates of k are in the reciprocal axes of the conventional cell.", "The remaining notes are on the crystal's structure and ground state.", "r²SCAN+rVV10 puts Cu's and Ag's filled d levels too high, so such a compound's gap is typically 0.6 to 1.1 eV too narrow, and can close."], "caution": "Some of these results are doubtful; see the notes after them.", "values": {"band_gap_eV": 0.07, "gap_type": "indirect", "valence_top_at": "zone-boundary point k = (0, 0.5, 0)", "conduction_bottom_at": "Γ", "least_direct_gap_eV": 0.17, "least_direct_gap_at": "Γ", "band_gap_with_spin_orbit_eV": 0.07, "least_direct_gap_with_spin_orbit_eV": 0.16}, "measured": ["Measured on AgGaSe2 (chalcopyrite, I-42d): band gap 1.8 eV (298 K).", "Measured on AgGaSe2 (I-42d): band gap 1.83 eV (direct).", "Measured on AgGaSe2 (chalcopyrite, I-42d): band gap 1.83 eV (300 K).", "Measured on AgGaSe2 (I-42d): band gap 1.7 eV (optical absorption edge).", "Measured on AgGaSe2 (I-42d): band gap 1.8 eV.", "Measured on AgGaSe2 (I-42d): band gap 1.83 eV."], "structure": {"cell": {"a": 4.056, "b": 8.348, "c": 5.857}, "sites": [["Ag", "2a", 0, 0.1417, 0], ["Ga", "2a", 0, 0.6294, 0.0336], ["Se", "2a", 0, 0.3902, 0.28], ["Se", "2a", 0, 0.8703, 0.2235]], "relaxed_in": "r²SCAN+rVV10", "starting_structure": "a calculated one from the Alexandria database"}, "ground_state": {"method": "r²SCAN+rVV10", "program": "dft", "energy_above_hull_meV_per_atom": 90, "band_gap_eV": 0.0, "magnetic_order": "none"}, "notes_on_the_results": {"notes": ["In so narrow a gap the coupling may have inverted the bands, which this calculation doesn't check.", "The remaining notes are on the crystal's structure and ground state.", "The crystal lies 90 meV per atom above another structure of this formula, a measured one (COD 1509351) in space group I-42d."]}, "run_times": {"this_property": ["HSE06 single point with band energies, 6 runs (8 atoms): from 71 s to 3.2 min (both of those: 54 k-points, bands at 5 k-points) on 16 vCPUs (AMD EPYC), summing to 13 min.", "HSE06 single point, 2 runs (8 atoms): 42 s (54 k-points) and 88 s (108 k-points) on 16 vCPUs (AMD EPYC).", "r²SCAN+SOC single point with band energies (8 atoms, 140 k-points, with a search for the band edges over many further k-points): 28 s on 16 vCPUs (AMD EPYC).", "HSE06+SOC single point with band energies, 3 runs (8 atoms, 54 k-points): from 4.4 min to 4.8 min (both of those: bands at 5 k-points) on 32 vCPUs (AMD EPYC), summing to 14 min.", "r²SCAN single point, 2 runs (8 atoms): 12 s (48 k-points) and 39 s (432 k-points) on 4 vCPUs (AMD EPYC).", "r²SCAN single point with band energies, 2 runs (8 atoms, 240 k-points): 20 s (bands at 212 k-points) and 33 s (bands at 641 k-points) on 16 vCPUs (AMD EPYC).", "r²SCAN single point with band energies (8 atoms, 240 k-points, bands at 15 k-points): 25 s on 4 vCPUs (AMD EPYC).", "Together these used 12 vCPU-hours."]}}